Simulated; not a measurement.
{"formula": "CsNpBr4", "space_group": "Cmcm", "property": "magnetic ground state among collinear orders", "method": {"name": "r²SCAN+rVV10", "program": "dft", "known_error": "On compounds of Ce, Yb and the actinides in our tests, it told rightly whether a magnet has a net moment or is an antiferromagnet in 29 of 41, and gave moments to 30 of 43 that have no magnetic order."}, "notes": ["The moments are spins alone, and a site's is that within a sphere whose radius is about 0.4 of its atom's shortest bond.", "The values with spin–orbit coupling rest on a further run, with no atom moved and the spins started along c. All the others leave it out. A small change in an actinide's spin doesn't show that the coupling matters little.", "A partly filled 5f shell has several states in r²SCAN, and a calculation can end in one that is up to 0.1 eV per atom above the lowest, with another gap and another ranking of the magnetic orders.", "The moments on neptunium are the spins alone, without the orbital moment, which opposes the spin and is usually as large or larger. The real moments on neptunium, and their order, may be quite different, or they may vanish.", "r²SCAN puts the filled 5f levels of neptunium too high and the empty ones too low, so the real gap may be much wider than r²SCAN's, as it was by 1.5 to 2 eV in our tests of three dioxides.", "With spin–orbit coupling a gap in r²SCAN+rVV10 is usually too narrow, so it needn't be nearer the real one than the gap without."], "caution": "Some of these results are doubtful; see the notes after them.", "structure": {"cell": {"a": 5.867, "b": 20.478, "c": 7.986}, "sites": [["Cs", "4c", 0, 0.3565, 0.25], ["Np", "4c", 0, 0.105, 0.25], ["Br", "4a", 0, 0, 0], ["Br", "4c", 0, 0.5939, 0.25], ["Br", "8f", 0, 0.1954, -0.0089]], "relaxed_in": "r²SCAN+rVV10", "starting_structure": "a calculated one from the Alexandria database"}, "values": {"magnetic_order": "antiferromagnetic", "kind_of_order_is_decided_in_this_method": false, "net_moment_μB_per_formula_unit": 0.0, "site_moments_μB": {"Np": [3.7, -3.7]}, "with_spin_orbit": {"sizes_of_spin_moments_μB": {"Np": 3.57}}, "without_it_on_the_same_k_points": {"sizes_of_spin_moments_μB": {"Np": 3.7}}, "list_of_orders_from_another_structure_or_filling": [{"order": "spins opposed in all of the Np–Np pairs at 5.83 Å, half at 5.89 Å and half at 7.67 Å", "energy_meV_per_magnetic_atom": -217}, {"order": "the ground state's order (spins opposed in all of the Np–Np pairs at 5.83 Å, all at 5.89 Å and half at 7.67 Å)", "energy_meV_per_magnetic_atom": -211}, {"order": "spins opposed in all of the Np–Np pairs at 5.83 Å, none at 5.89 Å and half at 7.67 Å", "energy_meV_per_magnetic_atom": -210}, {"order": "parallel spins", "energy_meV_per_magnetic_atom": 0}]}, "ground_state": {"method": "r²SCAN+rVV10", "program": "dft", "energy_above_hull_meV_per_atom": 83}, "notes_on_the_results": {"notes": ["By their coarse meshes of k-points, the list's energies can be several meV off.", "The crystal's relaxation moved far from the starting structure.", "The magnetic order is undecided, since the lowest states are too close to rank with confidence. One of them has a net moment of 4.0 μB per formula unit, and the values are for another. Spins are opposed in all of the Np–Np pairs at 5.87 Å and in half at 7.73 Å. The spins form (110) layers 1.2 to 4.5 Å apart, two up and two down. The pairs that Br bridges at over 140° are Np–Br–Np at 5.87 Å (171 to 180°), all opposed.", "This is the lowest state found from 13 collinear starts. The list's distances and energies, per Np, are from rougher runs with fewer k-points, on the structure to which parallel spins first relaxed. With the two compared states relaxed and with the full k-points, this state lies 0.4 meV per Np below parallel spins. The order that is lowest in the list was relaxed too, and ended clearly higher. The gap depends on the order: in r²SCAN+rVV10 and on the same k-points, another state, with a net moment of 4.0 μB per formula unit, has a gap that is 0.25 eV narrower. The list leaves out further states, from +0.1 up.", "Parallel spins gain 222 meV per Np by a distortion that changes the crystal's symmetry, to which an opposed order led, and the comparison allows for that. Much of that gain may come from another filling of the f orbitals, and not from the atoms' moves.", "In its magnetic order, a distortion strains the crystal by up to 1.4% and shifts atoms by up to 0.06 Å, which is averaged out in the structure that is given. Before that averaging, Np has 6 Br at 2.77 to 2.96 Å.", "The list is from before parallel spins gained 222 meV per Np, so its differences hold much of that gain, and aren't couplings of the spins.", "A run with spin–orbit coupling can settle in several states, so it was started both afresh and from the saved density of a run without the coupling. The start from the density gives the values with the coupling, since it ended 202 meV per Np atom below the fresh start, which had a gap of 1.37 eV. These starts can't rule out a still lower state. Each run that read the density was on the DFT code, and its time includes a repeat of the run that saved it."]}}